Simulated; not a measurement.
{"formula": "In3SbTe2", "space_group": "Immm", "property": "surface energy and work function", "of": {"face": "(0 0 1)", "termination": "half a plane of InSb, with In at 2.07 Å beneath it as cut"}, "method": {"name": "r²SCAN+rVV10 on a slab", "program": "dft", "known_error": "In our r²SCAN tests, work functions were 0.2 eV too low on average and up to 0.7 (37 faces of 16 crystals), and five elements' mean surface energies within 21% of measurement; compounds' are untested."}, "notes": ["The surface stress is rough: in our test on one face of a metal, it went from 0.8 to 1.9 N/m with the mesh and the thickness.", "The cut leaves half of one plane on each side, and a face that ends in a whole plane can have very different values.", "The cut breaks 7.5 In–Sb (3.00 Å) and 7.5 In–Te (3.12 Å) bonds per nm², for the two new faces together.", "The slab is bare and stoichiometric. A learned potential (PET-OMat) chose its cut and starting positions, from which r²SCAN+rVV10 relaxed it. A reconstruction may have been missed, and no other thickness was tried.", "The values leave out spin–orbit coupling."], "caution": "The crystal's structure or ground state is in some doubt; see the notes after the results.", "structure": {"cell": {"a": 4.344, "b": 6.1, "c": 13.062}, "sites": [["In", "2a", 0, 0, 0], ["In", "4i", 0, 0, 0.3413], ["Sb", "2d", 0.5, 0, 0.5], ["Te", "4j", 0.5, 0, 0.1718]], "relaxed_in": "r²SCAN+rVV10", "starting_structure": "a calculated one from the Materials Project", "slab": {"atoms": 24, "thickness_A": 13.1, "surface_cell": {"a": 6.1, "b": 8.69, "gamma": 90.0}}}, "values": {"surface_energy_J_per_m2": 0.58, "work_function_eV": 4.2, "tensile_surface_stress_averaged_over_directions_N_per_m": 0.2, "outer_atoms_move_out_from_slab_middle_A": {"In": -0.25, "Sb": 0.07}}, "ground_state": {"method": "r²SCAN+rVV10", "program": "dft", "energy_above_hull_meV_per_atom": 43, "magnetic_order": "none"}, "notes_on_the_results": {"notes": ["Another cut of this face gives 0.52 J/m².", "The remaining notes are on the crystal's structure and ground state.", "Learned potentials relaxed some other structures of this formula and put them higher, and DFT didn't calculate them, so one may still be lower."]}, "run_times": {"this_property": ["The learned potential PET-OMat, first guess at the structure, which DFT may not use (6 atoms): 10 s on 4 vCPUs (AMD EPYC).", "The learned potential PET-OMat, screening and relaxations of candidate slabs, 3 runs (at most 112 atoms): from 31 s (1 face) to 4.1 min (14 faces) on 16 vCPUs (AMD EPYC), summing to 5.3 min.", "r²SCAN+rVV10 relaxation in a fixed cell, 5 runs (cell with vacuum): from 20 s (12 atoms, 54 k-points, 6 steps) to 85 s (36 atoms, 25 k-points, 6 steps) on 16 vCPUs (AMD EPYC), summing to 3.7 min.", "r²SCAN+rVV10 single point, 9 runs: from 15 s (12 atoms, 117 k-points, cell with vacuum) to 1.7 min (36 atoms, 56 k-points, cell with vacuum) on 16 vCPUs (AMD EPYC), summing to 6.2 min.", "r²SCAN+rVV10 single point (6 atoms, 1,430 k-points): 1.7 min on 4 vCPUs (Intel Xeon 6975P-C).", "Together these used 4.2 vCPU-hours.", "These runs were for 5 cuts of its faces together."]}}